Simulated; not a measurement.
{"formula": "Sb2S3", "space_group": "Pnma", "property": "point defect", "of": {"defect": "Sb on S's site", "site": ["S", "4c", 0.376, 0.25, 0.5607]}, "method": {"name": "r²SCAN+rVV10 supercell at one k-point, searched from several starting structures in PBEsol, corrected for its size, and set against HSE06's band edges, with the energies of the states that are stable or nearly so from a larger supercell of 120 atoms", "program": "VASP 6.6.1, with our DFT code for the band edges and the permittivity, and pydefect 0.10.1 for the correction", "known_error": "This sort of defect wasn't checked systematically, but donors' levels deeper than 0.1 eV were 0.4 eV from measured ones on average, and anion vacancies' 0.6 eV; formation energies were 0.5 eV off for Schottky and Frenkel pairs, nearly all in halides, and a like calculation of neutral oxygen vacancies was 0.8 eV off; those tests had no larger supercell."}, "notes": ["Charges from +3 to −1 were calculated, in a supercell of 60 atoms whose images lie 11.2 Å apart. There, at one mean-value k-point, away from Γ, VASP relaxed 64 defect structures with PBEsol, and then, with r²SCAN+rVV10, the best at each charge that the defect held. A relaxation stops, often at its first step in the second functional, once it is predicted to gain under 4 meV more in the first or 8 meV in the second, and that gain is counted. One that runs out of steps may have up to 50 meV left. The size correction (after Kumagai and Oba) uses a static permittivity of 11 to 124 by axis. Each of three sites of S had its own search through the charges. The numbers here are for the site S3, on which the defect costs least in r²SCAN+rVV10, to within 0.05 eV, at a charge of +1.", "Only the nearest neighbours are listed, so longer bonds may be left out. An element's sites are numbered in the order in which the structure lists them.", "The remaining notes are on the crystal's structure and ground state.", "The gap in r²SCAN+rVV10 is typically 20 to 30% too narrow, by our tests."], "caution": "Some of these results are doubtful; see the notes after them.", "structure": {"cell": {"a": 11.472, "b": 3.841, "c": 11.215}, "sites": [["Sb", "4c", 0.029, 0.25, 0.1734], ["Sb", "4c", 0.3525, 0.25, 0.9652], ["S", "4c", 0.0496, 0.25, 0.6224], ["S", "4c", 0.2048, 0.25, 0.3092], ["S", "4c", 0.376, 0.25, 0.5607]], "relaxed_in": "r²SCAN+rVV10", "starting_structure": "a measured one from the Crystallography Open Database"}, "values": {"host_band_gap_eV": 1.82, "stable_charges": [3, 1, -1], "transition_levels": [{"charges": "+3/+1", "above_valence_band_eV": 0.66, "below_conduction_band_eV": 1.16}, {"charges": "+1/-1", "above_valence_band_eV": 1.02, "below_conduction_band_eV": 0.8}], "formation_energy_with_fermi_level_at_valence_band_top_eV": {"+3": -1.38, "+2": -0.22, "+1": -0.05, "0": 1.16, "-1": 1.99}, "formation_energy_with_fermi_level_in_mid_gap_eV": 0.86, "growth_for_these_energies": {"favours_the_defect": "most", "chemical_potentials_from_elements_at_0_K_eV": {"Sb": 0.0, "S": -0.53}, "in_equilibrium_with": ["elemental Sb"]}, "opposite_growth": {"chemical_potentials_from_elements_at_0_K_eV": {"Sb": -0.8, "S": 0.0}, "in_equilibrium_with": ["elemental S"], "adds_to_formation_energy_eV": 1.33}, "capture_of_a_carrier": {"charge_before": 0, "captures": "electron", "zero_phonon_line_eV": 0.99, "relaxation_energy_eV": 0.39, "mean_phonon_energy_meV": 22, "huang_rhys_factor": 18.2, "classical_barrier_to_nonradiative_capture_eV": 0.23, "emission_peak_if_radiative_eV": 0.6, "emission_width_at_300_K_eV": 0.34}}, "ground_state": {"method": "r²SCAN+rVV10", "program": "our DFT code", "energy_above_hull_meV_per_atom": 0, "magnetic_order": "none"}, "notes_on_the_results": {"notes": ["Aligned by the mean electrostatic potential, HSE06's valence-band top lies 0.21 eV below r²SCAN+rVV10's, and its conduction-band bottom 0.17 eV above r²SCAN+rVV10's, whose gap is 1.45 eV with the supercell's settings. These values leave out spin–orbit coupling, which narrows the ground state's gap by 0.05 eV. Unless it is said below, a deep level stays put while those edges move, so its depth changes by that edge's shift.", "With r²SCAN+rVV10, VASP also relaxed the states that are stable or nearly so in a larger supercell, of 120 atoms whose images lie 16.0 Å apart, and corrected them likewise. That changed their energies by −0.16 eV at +3, −0.05 eV at +2, −0.07 eV at +1, 0.00 eV at 0 and +0.06 eV at −1. The results include those changes, while the structures, the relaxation that follows a capture and any other state's energy are the first cell's. Counting from the valence-band top, the first cell alone gave (+3/+1) at 0.62 eV; (+1/−1) at 0.96 eV.", "The level (+3/+1) takes more than one electron at once (negative U), and there the charge +2 lies 0.50 eV higher. The level (+1/−1) takes more than one electron at once (negative U), and there the charge 0 lies 0.19 eV higher.", "At a charge of −1, it has 5 Sb at 2.83 to 3.28 Å and 1 S at 3.35 Å, where S had 5 Sb at 2.54 to 3.42 Å and 1 S at 3.44 Å. At a charge of +1, it has 1 S at 2.50 Å and 2 Sb at 2.81 to 2.92 Å, where S had 2 Sb at 2.54 Å, and lies 0.7 Å off the site, and one Sb atom has moved 0.8 Å off its site. At a charge of +3, it has 2 S at 2.43 to 2.55 Å and 1 Sb at 2.84 Å, where S had 2 Sb at 2.54 Å (of which 1 Sb is now 3.20 Å away), and lies 1.8 Å off the site, and one Sb atom has moved 1.9 Å away from the defect's site.", "At a charge of 0 the defect can capture an electron from the conduction-band bottom, which frees 0.99 eV. The atoms then move, by 3.7 amu^½ Å in mass-weighted distance, and give 0.39 eV to phonons, so the emission peaks at 0.60 eV. Of that relaxation, 0.14 eV is the correction for the cell's size, mostly for the ions' polarisation beyond it. The motion and its forces are only those within the cell. By the forces that set off that motion, the phonons' mean energy is 22 meV, and so the Huang–Rhys factor is 18. That makes the band 0.22 eV wide at half its height in the cold, and 0.34 eV at 300 K. The two states' parabolas cross 0.23 eV up, which is the classical barrier to capture without light. Any error in HSE06's gap passes into these energies. This capture is at the level (0/−1), 0.84 eV above the valence-band top and 0.99 eV below the conduction-band bottom. That isn't among the levels above, since the state at a charge of 0 misses being stable by 0.19 eV where it comes nearest. In that state, with one unpaired electron and 47% of the atoms' spin on one Sb, it has 5 Sb at 2.84 to 3.32 Å and 1 S at 3.36 Å, where S had 5 Sb at 2.54 to 3.42 Å and 1 S at 3.44 Å. Stiff modes rule the phonons' mean energy, so the Huang–Rhys factor is a lower bound. In our tests in GaN, this method's emission peaks were 0.15 to 0.9 eV too low.", "Not every starting structure settled in the search for a distortion that traps an electron at a charge of +1, so a lower state at a charge of 0 may have been missed.", "The levels on the other sites are only for information, and are from r²SCAN+rVV10's energies in the first supercell, counted from HSE06's valence-band top. On S2 it costs 0.07 eV more in mid-gap, and has (+1/−1) at 0.80 eV. On S1 it costs 0.19 eV more in mid-gap, and has (+1/−1) at 0.69 eV.", "With the Fermi level less than 0.46 eV above the valence-band top its energy is below zero, so it would form until it had pushed the Fermi level back.", "The remaining notes are on the crystal's structure and ground state.", "Only estimates put some other structures of this formula higher, so one may still be lower. They rest partly on a stored DFT result in ABINIT's r²SCAN, shifted by a fit to the scale of our DFT code's r²SCAN+rVV10, and partly on a structure that a learned potential relaxed, and DFT didn't."]}, "run_times": {"this_property": ["Our DFT code, r²SCAN single point, 2 runs (20 atoms): 10 s (20 k-points) and 14 s (90 k-points) on 4 vCPUs.", "Our DFT code, r²SCAN single point with band energies, 6 runs (20 atoms): from 13 s (48 k-points, bands at 4 k-points) to 35 s (20 k-points, bands at 16 k-points) on 4 vCPUs, summing to 2.1 min.", "Our DFT code, HSE06 single point with band energies (20 atoms, 32 k-points, bands at 2 k-points): 1.9 min on 32 vCPUs (AMD EPYC).", "Our DFT code, r²SCAN DFPT Γ-point phonons, permittivity and Born charges with their ground state (20 atoms, 32 k-points, further k-points of its own for the field's response): 2.3 min on 16 vCPUs (AMD EPYC).", "Our DFT code, r²SCAN DFPT Γ-point phonons with their ground state (20 atoms, 126 k-points): 2.0 min on 16 vCPUs (AMD EPYC).", "pydefect, finite-size charge corrections, 67 runs: 2 to 5 s each on 4 vCPUs, summing to 2.8 min.", "Its runs, timed or not, include those on the perfect crystal, and any on an element, but not those behind its hull of competing phases."]}}